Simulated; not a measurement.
{"formula": "AgCuRuF6", "space_group": "P4_2nm", "property": "Bader charges", "method": {"name": "r²SCAN, with Bader's analysis of the density", "program": "our DFT code", "known_error": "In our tests on over 100 crystals, our DFT code's and VASP's mean charges of an element differed by 0.01 e in the median, and by about 0.3 e at most, in perchlorates, where our DFT code's match a calculation with all the electrons."}, "notes": ["A Bader charge is not an oxidation state: in a salt it's usually smaller, and in an alloy it also counts how the atoms share the space.", "Our own script averages the atoms' charges, and gives any maximum of the density on a bond between two like atoms of a non-metal or metalloid to those atoms.", "The remaining notes are on the crystal's structure and ground state.", "r²SCAN can choose the wrong magnetic order, or give one to a crystal that really has none."], "caution": "The crystal's structure or ground state is in some doubt; see the notes after the results.", "structure": {"cell": {"a": 4.929, "c": 10.079}, "sites": [["Ag", "2a", 0, 0, 0], ["Cu", "2a", 0, 0, 0.3296], ["Ru", "2a", 0, 0, 0.6713], ["F", "4c", 0.1754, 0.1754, 0.518], ["F", "4c", 0.2098, 0.2098, 0.8115], ["F", "4c", 0.2239, 0.2239, 0.1788]], "relaxed_in": "r²SCAN", "starting_structure": "a calculated one from the Alexandria database"}, "values": {"mean_charges_e": {"Ag": 0.86, "Cu": 1.17, "Ru": 1.99, "F": -0.67}, "mean_basin_volumes_Å3": {"Ag": 18.2, "Cu": 11.2, "Ru": 11.6, "F": 13.6}}, "ground_state": {"method": "r²SCAN", "program": "our DFT code", "energy_above_hull_meV_per_atom": 77, "magnetic_order": "antiferromagnetic", "kind_of_order_is_decided_in_this_method": false}, "notes_on_the_results": {"notes": ["The remaining notes are on the crystal's structure and ground state.", "The magnetic order is undecided, since the lowest states are too close to rank with confidence.", "Against the structure on which the magnetic orders were first compared, the lowest one's relaxation shifts atoms by up to 0.06 Å.", "Without a U, the gap in r²SCAN of a compound with moments on an open d shell can be several times too narrow.", "The ground state leaves out spin–orbit coupling, which is strong on Ru, and can change or remove the moments, and with them the order and any gap."]}, "run_times": {"this_property": ["Our DFT code, r²SCAN single point with Bader charges (36 atoms, 200 k-points, spin-polarised): 2.3 min on 16 vCPUs (AMD EPYC)."]}}